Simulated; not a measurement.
{"formula": "Pd3Ag2Ga", "space_group": "Cmmm", "property": "Bader charges", "method": {"name": "r²SCAN, with Bader's analysis of the density", "program": "our DFT code", "known_error": "In our tests on over 100 crystals, our DFT code's and VASP's mean charges of an element differed by 0.01 e in the median, and by about 0.3 e at most, in perchlorates, where our DFT code's match a calculation with all the electrons."}, "notes": ["A Bader charge is not an oxidation state: in a salt it's usually smaller, and in an alloy it also counts how the atoms share the space.", "Our own script averages the atoms' charges, and gives any maximum of the density on a bond between two like atoms of a non-metal or metalloid to those atoms.", "Electrons between the atoms, as in an electride, count as an atom's unless the density has a maximum there."], "structure": {"cell": {"a": 4.213, "b": 12.634, "c": 6.989}, "sites": [["Pd", "4k", 0, 0, 0.2617], ["Pd", "8n", 0, 0.3257, 0.278], ["Ag", "2b", 0.5, 0, 0], ["Ag", "2c", 0.5, 0, 0.5], ["Ag", "4i", 0, 0.1666, 0], ["Ga", "4j", 0, 0.1582, 0.5]], "relaxed_in": "r²SCAN", "starting_structure": "a calculated one from the Alexandria database"}, "values": {"mean_charges_e": {"Pd": -0.28, "Ag": 0.08, "Ga": 0.67}, "mean_basin_volumes_Å3": {"Pd": 16.5, "Ag": 15.9, "Ga": 11.6}}, "ground_state": {"method": "r²SCAN", "program": "our DFT code", "energy_above_hull_meV_per_atom": 25, "magnetic_order": "none"}, "run_times": {"this_property": ["Our DFT code, r²SCAN single point with Bader charges (12 atoms, 480 k-points): 60 s on 4 vCPUs (AMD EPYC)."]}}